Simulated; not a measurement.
{"material": "monolayer MoTe₂ on Ta(111)", "family": "contacts to monolayer semiconductors", "design": {"channel": "MoTe2", "contact": "Ta", "face": "(111)"}, "system": "monolayer MoTe₂ on Ta(111)", "channel": "MoTe₂", "contact": "Ta", "contact_structure": "bcc", "contact_face": "(111)", "method": "One unstrained sheet on a slab of the contact, relaxed in r²SCAN+rVV10 by our DFT code, with 0.1 eV of Gaussian smearing, from a structure that the learned potential PET-MAD had chosen and relaxed. The free sheet's HSE06 band edges, with spin–orbit shifts from r²SCAN in VASP, are placed by the electrostatic potential at the sheet's innermost atoms. The values are the cells' weighted mean.", "check_against_measurements": {"summary": "Against published spectra of 18 monolayers on clean conductors (such as those of Bruix et al.), hole barriers were 0.20 eV off (root mean square, and 0.64 at worst), and the change from one channel to another 0.13 eV off, while three monolayer transistors' electron barriers (Xing et al. and Liu et al.) were 0.16 to 0.63 eV under the calculated ones. The change from one contact to another is much less sure: in those spectra it was 0.23 eV off, no better than predicting no change (0.20), and in devices, mostly of thicker flakes that were calculated as one sheet, it was 0.34 eV off against 0.42, a gain that rests on one laboratory's series, with only 5 of 14 large calculated changes measured at half their size or more. One more measured contact gave no result, as its relaxation didn't settle. A later comparison, with one spectrum each of MoSSe, WSSe, PtTe₂, phosphorene, arsenene and PbI₂ (such as that of Sakano et al.), was worse: their hole barriers were 0.38 eV off (0.73 for phosphorene), and a change of channel 0.41 eV, against 0.73 for predicting none. Beyond those, only the dichalcogenides of Mo and W, PtSe₂, InSe and GaSe were compared. The other properties, the metallic compounds and most of the other contacts weren't.", "properties": {"electron barrier": {"bar": "missed, with an error of 0.23 eV in a change of contact in spectra, against 0.20 for predicting no change, though it met the bar in devices and, over all the spectra, for a change of channel", "least_change_taken_as_resolved": "0.45 eV"}, "hole barrier": {"bar": "missed, with an error of 0.23 eV in a change of contact in spectra, against 0.20 for predicting no change, though it met the bar in devices and, over all the spectra, for a change of channel", "least_change_taken_as_resolved": "0.45 eV"}}, "failed": {"a barrier's change between two contacts, against spectra": "an error in a change of 0.23 eV, against a bar of 0.40 and 0.20 for predicting no change, though it beat that against devices"}}, "limits": "This is an ideal, clean and static contact to an undoped sheet, unlike a metal that is evaporated straight onto one. The free sheet's edges are moved rigidly, which leaves out the contact's screening of the gap and the mixing of their states. Barriers read from transistors can be far lower. Only pure Fe, Co and Ni have spin, and no charge density wave is looked for, though a contact's free top layer can relax into one. The sheet can shift one thin slab's work function by up to about 0.3 eV.", "caution": "Some of these results are doubtful; see the notes after them.", "definitions": "The electron barrier is the sheet's conduction edge less the Fermi level, and the hole barrier the Fermi level less its valence edge. The spacing is between the two facing planes of atoms. The work of separation parts the two without letting either relax.", "free_sheet": {"structure": "2H", "lattice_A": [3.539, 3.539], "ionisation_energy_eV": 5.079, "electron_affinity_eV": 3.703}, "values": {"electron_barrier_eV": 0.652, "hole_barrier_eV": 0.724, "work_function_of_slab_underside_eV": 3.907, "vacuum_level_change_on_adding_sheet_eV": 0.379, "rigid_work_of_separation_J_per_m2": 1.607, "spacing_between_outer_planes_A": 2.3}, "cells": [{"contact_thickness": "8 planes", "contact_strains": [0.0044, 0.0044], "area_A2": 75.92, "weight": 0.5, "values": {"electron_barrier_eV": 0.703, "hole_barrier_eV": 0.673, "work_function_of_slab_underside_eV": 3.934, "vacuum_level_change_on_adding_sheet_eV": 0.404, "rigid_work_of_separation_J_per_m2": 1.677, "spacing_between_outer_planes_A": 2.3}, "largest_force_eV_per_A": 0.035, "structure_from_learned_potential": {"cell_A": [[-1.769, 9.194, 0.0], [-7.078, -6.129, 0.0], [0.0, 0.0, 26.128]], "symbols": ["Mo", "Te", "Te", "Mo", "Te", "Te", "Mo", "Te", "Te", "Mo", "Te", "Te", "Mo", "Te", "Te", "Mo", "Te", "Te", "Mo", "Te", "Te", "Ta", "Ta", "Ta", "Ta", "Ta", "Ta", "Ta", "Ta", "Ta", "Ta", "Ta", "Ta", "Ta", "Ta", "Ta", "Ta", "Ta", "Ta", "Ta", "Ta", "Ta", "Ta", "Ta", "Ta", "Ta", "Ta", "Ta", "Ta", "Ta", "Ta", "Ta", "Ta"], "positions_A": [[-9.045, -0.07, 17.298], [-8.806, 2.072, 19.038], [-8.824, 2.038, 15.669], [-10.682, 3.074, 17.33], [-10.616, 5.124, 19.116], [-10.616, 5.124, 15.529], [-7.046, 3.3, 17.299], [-7.019, 5.218, 19.128], [-7.207, 5.127, 15.227], [-8.81, 6.101, 17.331], [-8.88, 8.215, 19.044], [-8.842, 8.217, 15.654], [-3.517, 3.139, 17.33], [-3.648, 5.125, 19.127], [-3.475, 5.007, 15.227], [-5.311, 6.141, 17.206], [-5.258, 8.087, 19.124], [-5.239, 8.298, 15.226], [-6.912, 9.069, 17.297], [-7.084, 11.206, 19.039], [-7.105, 11.24, 15.664], [-0.874, 4.607, 13.093], [-4.446, 1.538, 13.095], [-0.002, -0.016, 13.095], [-3.538, -3.055, 13.282], [-7.08, 1.019, 12.33], [-3.556, 4.1, 12.432], [-6.173, -3.573, 12.432], [-2.659, -0.53, 12.427], [-6.193, 3.576, 11.554], [-2.654, 6.64, 11.554], [-5.308, -1.022, 11.554], [-1.769, 2.043, 11.554], [-3.539, -3.065, 10.465], [0.0, 0.0, 10.465], [-4.424, 1.532, 10.465], [-0.885, 4.597, 10.465], [-2.654, -0.511, 9.599], [-6.193, -3.576, 9.599], [-3.539, 4.086, 9.599], [-7.078, 1.022, 9.599], [-1.769, 2.043, 8.485], [-5.308, -1.022, 8.485], [-2.654, 6.64, 8.485], [-6.193, 3.576, 8.485], [-7.962, -1.532, 7.734], [-4.424, 1.532, 7.734], [-8.847, 3.065, 7.734], [-5.308, 6.129, 7.734], [-7.078, 1.022, 7.0], [-3.539, 4.086, 7.0], [-6.193, -3.576, 7.0], [-2.654, -0.511, 7.0]]}, "structure_after_dft": {"cell_A": [[-1.769, 9.194, 0.0], [-7.078, -6.129, 0.0], [0.0, 0.0, 26.128]], "symbols": ["Mo", "Te", "Te", "Mo", "Te", "Te", "Mo", "Te", "Te", "Mo", "Te", "Te", "Mo", "Te", "Te", "Mo", "Te", "Te", "Mo", "Te", "Te", "Ta", "Ta", "Ta", "Ta", "Ta", "Ta", "Ta", "Ta", "Ta", "Ta", "Ta", "Ta", "Ta", "Ta", "Ta", "Ta", "Ta", "Ta", "Ta", "Ta", "Ta", "Ta", "Ta", "Ta", "Ta", "Ta", "Ta", "Ta", "Ta", "Ta", "Ta", "Ta"], "positions_A": [[-9.024, -0.065, 17.28], [-8.82, 2.07, 19.019], [-8.822, 2.033, 15.635], [-10.683, 3.091, 17.286], [-10.614, 5.122, 19.099], [-10.616, 5.123, 15.44], [-7.049, 3.271, 17.28], [-7.033, 5.221, 19.088], [-7.222, 5.116, 15.23], [-8.82, 6.078, 17.286], [-8.868, 8.201, 19.02], [-8.838, 8.216, 15.63], [-3.493, 3.132, 17.287], [-3.646, 5.109, 19.089], [-3.462, 4.996, 15.23], [-5.308, 6.141, 17.176], [-5.242, 8.099, 19.086], [-5.236, 8.31, 15.23], [-6.922, 9.091, 17.278], [-7.076, 11.222, 19.021], [-7.104, 11.244, 15.631], [-0.878, 4.573, 13.092], [-4.409, 1.551, 13.091], [-0.021, 0.006, 13.09], [-3.538, -3.06, 13.255], [-7.078, 1.021, 12.412], [-3.558, 4.104, 12.416], [-6.168, -3.567, 12.415], [-2.658, -0.534, 12.415], [-6.193, 3.576, 11.529], [-2.654, 6.64, 11.529], [-5.308, -1.022, 11.529], [-1.769, 2.043, 11.529], [-3.539, -3.065, 10.477], [0.0, 0.0, 10.477], [-4.424, 1.532, 10.477], [-0.885, 4.597, 10.477], [-2.654, -0.511, 9.641], [-6.193, -3.576, 9.641], [-3.539, 4.086, 9.641], [-7.078, 1.022, 9.641], [-1.769, 2.043, 8.537], [-5.308, -1.022, 8.537], [-2.654, 6.64, 8.537], [-6.193, 3.576, 8.537], [-7.962, -1.532, 7.746], [-4.424, 1.532, 7.746], [-8.847, 3.065, 7.746], [-5.308, 6.129, 7.746], [-7.078, 1.022, 7.055], [-3.539, 4.086, 7.055], [-6.193, -3.576, 7.055], [-2.654, -0.511, 7.055]]}}, {"contact_thickness": "9 planes", "contact_strains": [0.0044, 0.0044], "area_A2": 75.92, "weight": 0.5, "values": {"electron_barrier_eV": 0.602, "hole_barrier_eV": 0.774, "work_function_of_slab_underside_eV": 3.881, "vacuum_level_change_on_adding_sheet_eV": 0.354, "rigid_work_of_separation_J_per_m2": 1.537, "spacing_between_outer_planes_A": 2.299}, "largest_force_eV_per_A": 0.028, "structure_from_learned_potential": {"cell_A": [[-1.769, 9.194, 0.0], [-7.078, -6.129, 0.0], [0.0, 0.0, 27.082]], "symbols": ["Mo", "Te", "Te", "Mo", "Te", "Te", "Mo", "Te", "Te", "Mo", "Te", "Te", "Mo", "Te", "Te", "Mo", "Te", "Te", "Mo", "Te", "Te", "Ta", "Ta", "Ta", "Ta", "Ta", "Ta", "Ta", "Ta", "Ta", "Ta", "Ta", "Ta", "Ta", "Ta", "Ta", "Ta", "Ta", "Ta", "Ta", "Ta", "Ta", "Ta", "Ta", "Ta", "Ta", "Ta", "Ta", "Ta", "Ta", "Ta", "Ta", "Ta", "Ta", "Ta", "Ta", "Ta"], "positions_A": [[-9.046, -0.079, 18.252], [-8.804, 2.066, 19.991], [-8.821, 2.03, 16.627], [-10.678, 3.072, 18.282], [-10.614, 5.119, 20.07], [-10.613, 5.119, 16.478], [-7.048, 3.301, 18.252], [-7.018, 5.218, 20.082], [-7.21, 5.119, 16.171], [-8.81, 6.096, 18.283], [-8.876, 8.21, 19.997], [-8.836, 8.214, 16.614], [-3.512, 3.133, 18.282], [-3.649, 5.117, 20.08], [-3.468, 4.999, 16.172], [-5.308, 6.137, 18.158], [-5.25, 8.081, 20.078], [-5.236, 8.3, 16.173], [-6.904, 9.064, 18.251], [-7.083, 11.203, 19.99], [-7.107, 11.237, 16.625], [-0.872, 4.61, 14.054], [-4.448, 1.535, 14.055], [0.002, -0.016, 14.056], [-3.536, -3.057, 14.253], [-7.08, 1.019, 13.254], [-3.558, 4.099, 13.366], [-6.169, -3.571, 13.367], [-2.657, -0.533, 13.363], [-6.193, 3.576, 12.512], [-2.654, 6.64, 12.512], [-5.308, -1.022, 12.512], [-1.769, 2.043, 12.512], [-3.539, -3.065, 11.421], [0.0, 0.0, 11.421], [-4.424, 1.532, 11.421], [-0.885, 4.597, 11.421], [-2.654, -0.511, 10.507], [-6.193, -3.576, 10.507], [-3.539, 4.086, 10.507], [-7.078, 1.022, 10.507], [-1.769, 2.043, 9.608], [-5.308, -1.022, 9.608], [-2.654, 6.64, 9.608], [-6.193, 3.576, 9.608], [-7.962, -1.532, 8.484], [-4.424, 1.532, 8.484], [-8.847, 3.065, 8.484], [-5.308, 6.129, 8.484], [-7.078, 1.022, 7.757], [-3.539, 4.086, 7.757], [-6.193, -3.576, 7.757], [-2.654, -0.511, 7.757], [-6.193, 3.576, 7.0], [-2.654, 6.64, 7.0], [-5.308, -1.022, 7.0], [-1.769, 2.043, 7.0]]}, "structure_after_dft": {"cell_A": [[-1.769, 9.194, 0.0], [-7.078, -6.129, 0.0], [0.0, 0.0, 27.082]], "symbols": ["Mo", "Te", "Te", "Mo", "Te", "Te", "Mo", "Te", "Te", "Mo", "Te", "Te", "Mo", "Te", "Te", "Mo", "Te", "Te", "Mo", "Te", "Te", "Ta", "Ta", "Ta", "Ta", "Ta", "Ta", "Ta", "Ta", "Ta", "Ta", "Ta", "Ta", "Ta", "Ta", "Ta", "Ta", "Ta", "Ta", "Ta", "Ta", "Ta", "Ta", "Ta", "Ta", "Ta", "Ta", "Ta", "Ta", "Ta", "Ta", "Ta", "Ta", "Ta", "Ta", "Ta", "Ta"], "positions_A": [[-8.9, -0.028, 18.236], [-8.843, 2.056, 20.015], [-8.848, 2.014, 16.53], [-10.64, 3.096, 18.238], [-10.614, 5.113, 20.061], [-10.614, 5.113, 16.396], [-7.073, 3.134, 18.236], [-7.021, 5.175, 19.968], [-7.224, 5.086, 16.221], [-8.855, 6.099, 18.239], [-8.852, 8.174, 20.016], [-8.814, 8.19, 16.527], [-3.5, 3.08, 18.238], [-3.618, 5.128, 19.968], [-3.44, 4.996, 16.219], [-5.306, 6.134, 18.06], [-5.279, 8.099, 19.966], [-5.254, 8.317, 16.221], [-7.022, 9.165, 18.236], [-7.068, 11.236, 20.015], [-7.101, 11.262, 16.529], [-0.932, 4.573, 14.019], [-4.38, 1.505, 14.019], [0.003, 0.052, 14.019], [-3.538, -3.062, 14.257], [-7.078, 1.022, 13.352], [-3.588, 4.107, 13.38], [-6.15, -3.543, 13.38], [-2.647, -0.563, 13.38], [-6.193, 3.576, 12.538], [-2.654, 6.64, 12.538], [-5.308, -1.022, 12.538], [-1.769, 2.043, 12.538], [-3.539, -3.065, 11.403], [0.0, 0.0, 11.403], [-4.424, 1.532, 11.403], [-0.885, 4.597, 11.403], [-2.654, -0.511, 10.548], [-6.193, -3.576, 10.548], [-3.539, 4.086, 10.548], [-7.078, 1.022, 10.548], [-1.769, 2.043, 9.666], [-5.308, -1.022, 9.666], [-2.654, 6.64, 9.666], [-6.193, 3.576, 9.666], [-7.962, -1.532, 8.543], [-4.424, 1.532, 8.543], [-8.847, 3.065, 8.543], [-5.308, 6.129, 8.543], [-7.078, 1.022, 7.795], [-3.539, 4.086, 7.795], [-6.193, -3.576, 7.795], [-2.654, -0.511, 7.795], [-6.193, 3.576, 7.052], [-2.654, 6.64, 7.052], [-5.308, -1.022, 7.052], [-1.769, 2.043, 7.052]]}}], "notes_on_the_results": {"notes": ["the sheet is chemically bound, by over 1 J/m², so mixed states may lie in its gap, and the barriers only say where the free sheet's edges would lie"]}, "run_times": ["starting structure from the learned potential PET-MAD, 2 runs (53 to 57 atoms): 31 to 53 s each on 16 vCPUs (AMD EPYC, Intel Xeon).", "r²SCAN+rVV10 relaxation in our DFT code, 2 runs (53 to 57 atoms): 120 to 516 s each on 16 vCPUs (AMD EPYC).", "r²SCAN+rVV10 single point in our DFT code, 2 runs (53 to 57 atoms): 158 to 211 s each on 16 vCPUs (AMD EPYC, Intel Xeon).", "r²SCAN+rVV10 single points on the whole and its two parts in our DFT code, 2 runs (53 to 57 atoms): 118 to 176 s each on 16 vCPUs (AMD EPYC, Intel Xeon)."]}